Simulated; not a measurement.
{"formula": "Tl2ReBr4Cl2", "space_group": "C2/m", "property": "magnetic ground state among collinear orders", "method": {"name": "r²SCAN+rVV10", "program": "dft", "known_error": "On insulators without a U in our tests, it told rightly whether a magnet has a net moment or is an antiferromagnet in 124 of 135, missed measured ordered moments by 0.4 μB on average, and gave an order to 9 of 22 that really have none. Its competing phases and elements may have used any of our builds. Put on one zero, their energies agreed within 0.13 meV per atom in nine of ten, but about one magnetic run in fifty ended in another state."}, "notes": ["The moments are spins alone, and a site's is that within a sphere whose radius is about 0.4 of its atom's shortest bond. That holds only a third to three quarters of a 4d or 5d ion's spin.", "The values with spin–orbit coupling rest on a further run, with no atom moved and the spins started along c. All the others leave it out.", "Without a U, the gap in r²SCAN+rVV10 of a compound with moments on an open d shell can be several times too narrow.", "With spin–orbit coupling a gap in r²SCAN+rVV10 is usually too narrow, so it needn't be nearer the real one than the gap without.", "The magnetic orders were compared without spin–orbit coupling, which is strong on Re, and can change which is lowest."], "caution": "Some of these results are doubtful; see the notes after them.", "values": {"magnetic_order": "antiferromagnetic", "kind_of_order_is_decided_in_this_method": true, "net_moment_μB_per_formula_unit": 0.0, "site_moments_μB": {"Re": [1.77, -1.77], "Cl": [0.06, -0.06]}, "with_spin_orbit": {"sizes_of_spin_moments_μB": {"Re": 1.74}}, "without_it_on_the_same_k_points": {"sizes_of_spin_moments_μB": {"Re": 1.78}}, "list_of_orders": [{"order": "the ground state's order (spins opposed in all of the Re–Re pairs at 7.03 Å, all at 7.08 Å and none at 7.39 Å)", "energy_meV_per_magnetic_atom": -19.1}, {"order": "spins opposed in half of the Re–Re pairs at 7.03 Å, half at 7.08 Å and all at 7.39 Å", "energy_meV_per_magnetic_atom": -17.4}, {"order": "spins opposed in half of the Re–Re pairs at 7.03 Å, half at 7.08 Å and none at 7.39 Å", "energy_meV_per_magnetic_atom": -14.6}, {"order": "spins opposed in none of the Re–Re pairs at 7.03 Å, all at 7.08 Å and all at 7.39 Å", "energy_meV_per_magnetic_atom": -12.9}, {"order": "parallel spins", "energy_meV_per_magnetic_atom": 0}]}, "structure": {"cell": {"a": 12.024, "b": 7.243, "c": 7.376, "beta": 127.24}, "sites": [["Tl", "4i", 0.2488, 0, 0.7277], ["Re", "2a", 0, 0, 0], ["Br", "8j", 0.0227, 0.2444, 0.7822], ["Cl", "4i", 0.2436, 0, 0.2805]], "relaxed_in": "r²SCAN+rVV10", "starting_structure": "a calculated one from the Alexandria database"}, "ground_state": {"method": "r²SCAN+rVV10", "program": "dft", "energy_above_hull_meV_per_atom": 0}, "notes_on_the_results": {"notes": ["By their coarse meshes of k-points, the list's energies can be several meV off.", "Spins are opposed in all of the Re–Re pairs at 7.02 Å and in all at 7.07 Å. The spins form alternating (100) layers, 4.8 Å apart. With its spins parallel, the net moment is 3.00 μB per formula unit, which counts the spin outside the spheres too.", "This is the lowest state found from seven collinear starts. The list's distances and energies, per Re, are from rougher runs with fewer k-points, on the structure relaxed from parallel spins. With the two compared states relaxed and with the full k-points, this state lies 19.6 meV per Re below parallel spins. The list leaves out further states, from −12.6 up."]}}